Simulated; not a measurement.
{"formula": "V2O5", "space_group": "C2/m", "property": "relaxed structure and formation energy", "method": {"name": "r²SCAN+rVV10", "program": "dft", "known_error": "On layered crystals in our tests, it missed measured formation enthalpies by 0.08 eV per atom and volumes by 1.9% on average. Its competing phases and elements may have used one too. Put on one zero, their energies agreed within 0.13 meV per atom in nine of ten, but about one magnetic run in fifty ended in another state."}, "notes": ["The hull is built from a list of measured and predicted phases of these elements, in the same method. Most of those were relaxed by a learned potential and then loosely by DFT, which in a few left the potential's cell as it was.", "In our tests the cohesive energies of 22 transition metals missed by 0.4 eV per atom on average, and a compound carries its elements' errors in proportion.", "A label such as O1 counts that element's sites, in the structure's order.", "The formation energy is relative to bcc V and O₂ molecules.", "The gap in r²SCAN+rVV10 is typically 20 to 30% too narrow, by our tests."], "caution": "Some of these results are doubtful; see the notes after them.", "structure": {"cell": {"a": 11.509, "b": 3.539, "c": 4.241, "beta": 90.38}, "sites": [["V", "4i", 0.1483, 0, 0.1091], ["O", "2a", 0, 0, 0], ["O", "4i", 0.1467, 0, 0.4811], ["O", "4i", 0.3186, 0, -0.0012]], "relaxed_in": "r²SCAN+rVV10", "before_relaxation": {"source": "a calculated one from the Open Quantum Materials Database", "space_group": "C2/m", "cell": {"a": 11.671, "b": 3.606, "c": 4.028, "beta": 90.44}, "sites": [["V", "4i", 0.1491, 0, 0.0966], ["O", "2a", 0, 0, 0], ["O", "4i", 0.1482, 0, 0.4984], ["O", "4i", 0.3195, 0, 0.0061]]}}, "values": {"formation_energy_eV_per_atom": -2.492, "energy_above_hull_meV_per_atom": 15, "cohesive_energy_eV_per_atom": 5.94, "band_gap_eV": 1.91, "gap_is_direct": false, "least_direct_gap_eV": 2.06, "density_g_per_cm3": 3.5, "volume_Å3_per_atom": 12.34, "magnetic_order": "none", "dimensions_of_bonding": 3, "is_polar": false, "nearest_neighbours_Å": {"V–O": 1.58}, "neighbours": {"V": "5 O at 1.58 to 2.02 Å [distorted VO₅ square pyramid; 1 more O at 2.66 Å]", "O1": "2 V at 1.77 Å (180° apart)", "O2": "1 V at 1.58 Å", "O3": "3 V (2 at 1.87 and 1 at 2.02 Å)"}, "shortest_distances_of_other_pairs_Å": {"V–V": 3.08}, "lowest_mixture_of_other_formulas": [{"formula": "V3O7", "space_group": "I4/mmm", "share_of_atoms": 0.952, "formation_energy_eV_per_atom": -2.563, "structure_is_from": "the Materials Project"}, {"formula": "O2", "space_group": "P4_2/mnm", "share_of_atoms": 0.048, "formation_energy_eV_per_atom": -0.069, "structure_is_from": "the Materials Project"}], "energy_above_that_mixture_meV_per_atom": -48}, "measured": ["Measured on V2O5 (Pmmn): band gap 2.3 eV.", "Measured on V2O5 (Pmmn): cohesive energy 5.6292 eV per atom (0 K).", "Measured on V2O5 (Pmmn): cohesive energy 5.68 eV per atom (atomization enthalpy at 298 K, from measured heats, thermochemical cycle).", "Measured on V2O5 (Pmmn): density 3.357 g/cm³.", "Measured on V2O5 (rhombic, Pmmn): density 3.357 g/cm³ (291 K).", "Measured on V2O5 (Pmmn): formation enthalpy -1558 kJ/mol (298 K).", "Measured on V2O5 (Pmmn): formation enthalpy -370.6 kcal/mol (298.15 K).", "Measured on V2O5 (Pmmn): formation enthalpy -373 kcal/mol (298 K).", "Measured on V2O5 (phase not stated): optical gap 2.2 eV (undoped).", "Measured on V2O5 (orthorhombic Pmmn): optical gap 2.08 eV (powder, 300 K, UV-vis diffuse reflectance).", "Measured on V2O5 (Pmmn): smallest direct gap 2.3 eV (powder, diffuse reflectance).", "Measured: volume 12.42 Å³/atom (diffraction)."], "notes_on_the_results": {"notes": ["DFT reaches this structure both by itself and after a learned potential has taken the relaxation's first steps. No distortion of lower symmetry was looked for, except any that an order of spins or orbitals brings, so the crystal may be unstable against one.", "The strongest bonds, judged by their lengths, form layers, but the longer bonds between those add up to enough for the network to count as three-dimensional. They wouldn't if all were about 0.1 Å longer, so calling it three-dimensional says little about how firmly the layers hold.", "The crystal lies 15 meV per atom above another structure of this formula, one from our own calculations in space group P4/n. That structure has a formation energy of −2.507 eV per atom and 12.1 Å³ per atom, and is listed with 14 atoms in its primitive cell. On its own mesh of k-points, that structure's gap is 1.6 eV in r²SCAN+rVV10.", "Another structure of this formula, a measured one (COD 2020756) in space group Pmmn, lies 1 meV per atom below the crystal, which counts as a tie, and has nearly the same volume.", "No moments survive from a start with parallel spins.", "The band gap is indirect, from the zone-boundary point k = (1, 0, −0.5) to the zone-boundary point k = (1, 0, 0). The least direct gap lies at the zone-boundary point k = (1, 0, −0.5). Here k is in the reciprocal axes of the conventional cell."]}, "run_times": {"relaxation_and_ground_state": ["The learned potential PET-OMat, first guess at the structure, which DFT may not use (7 atoms): 12 s on 4 vCPUs (Intel Xeon).", "r²SCAN+rVV10 single point, 2 runs (7 atoms, 120 k-points, spin-polarised): 19 to 20 s each on 4 vCPUs (AMD EPYC).", "r²SCAN+rVV10 relaxation, 4 runs (7 atoms): from 10 s (72 k-points, 7 steps) to 15 s (72 k-points, 3 steps) on 4 vCPUs (AMD EPYC), summing to 53 s.", "r²SCAN+rVV10 relaxation (7 atoms, 480 k-points, 2 steps): 11 s on 16 vCPUs (AMD EPYC).", "r²SCAN+rVV10 single point with band energies, 2 runs (7 atoms, 120 k-points): 10 s (bands at 18 k-points) and 19 s (bands at 165 k-points) on 4 vCPUs (AMD EPYC).", "Together these used 12 vCPU-minutes."]}}